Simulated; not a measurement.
{"property": "adsorption energy", "adsorbate": "TaCl5", "adsorbate_name": "tantalum pentachloride", "adsorbate_formula": "Cl5Ta", "surface": "bare θ-TaN(0001), ending in Ta", "series": ["Adsorption of the compounds MCl5 on bare θ-TaN(0001), ending in Ta, changing the central atom M"], "definition": "The energy of the slab with one adsorbate, less those of the relaxed clean slab and the free adsorbate, so that a negative one means binding. It has no zero-point, thermal or spin–orbit term.", "method": "Plane-wave PAW DFT, with a dipole correction and Gaussian smearing of 0.2 eV, extrapolated to none. r²SCAN+rVV10 relaxed the slabs at a cutoff of 570 eV with a shifted 2×2 mesh, and their energies are single points with a shifted 3×3 mesh. rev-vdW-DF2 and vdW-DF2 each relaxed the lowest structure and its references again, with no search of its own (so a looser form may be lower in it) and with the slab scaled to its own lattice, at 510 eV (570 for vdW-DF2). The free adsorbate is in a box, at Γ with 0.01 eV of smearing. The DFT code's cutoffs are the middle of a smooth edge, and its single points have its search for lower electronic states. The slab's runs have no spin.", "slab": "The slab was cut from the bulk crystal, with 7 atomic layers, and Ta outermost on both sides. The lowest 3 are held at the bulk's places. Its cell has 48 Ta and 36 N, and one adsorbate on one side, which is 1.12 per nm².", "search": "The learned potential PET-MAD with D3 and another learned potential proposed poses from 208 starts and 48 further moves. DFT took a few steps in 12 trials, and went on to relax 4. The search was for the whole molecule, and didn't look for its reactions, whose products may lie much lower. Starts were put in contact, so a barrier may lie between the gas and a structure here.", "known_errors": "Against 5 measured energies of small molecules on RuO₂, IrO₂ and TiN, r²SCAN+rVV10 failed our check. It missed them by 0.47 eV on average (41% of their mean), mostly binding too strongly. The other methods' errors in the energies were 31% in rev-vdW-DF2, 17% in vdW-DF2 and 36% in RPBE. None of those adsorbates had Cl or Ta. Against the RPA on its own structures, on Cu, Ru, Mo and TiN, r²SCAN+rVV10 bound molecules more strongly by 0.42 eV on average (44%, in 38 cases), and atoms and radicals by 0.45 eV (12%, in 17). rev-vdW-DF2 did so by 21% and 13%. In 70 random cases, two searches that were at least as thorough as this one differed by over 0.05 eV in five (by up to 1.2 eV, or about 50%), and in a sixth only one of them found a minimum with the molecule whole. So a lower structure is missed in a few per cent or more. In 25 cases, 1.3 to 2 times the area moved the energy by 0.02 eV on average (1%), and 0.19 at most. On ten metallic faces two more held layers moved CO's and O's energies by 0.06 eV on average (2%), and by 0.13 at most.", "notes": ["θ-TaN has the structure of WC, and isn't the usual hexagonal phase, ε. Barrier films are mostly cubic or amorphous.", "The energies here count from a higher, metastable form."], "doubts": ["Some of these results are doubtful; see the notes after them."], "adsorption_energy_eV": {"r²SCAN+rVV10": -5.27, "rev-vdW-DF2": -4.78, "vdW-DF2": null}, "why_null": {"vdW-DF2": "It didn't keep this form in that functional. It is split into Cl3Ta (bonded to the surface's Ta) and 2 × Cl (bonded to the surface's Ta). Within the adsorbate 2 Ta–Cl bonds opened."}, "agreement": "The 2 functionals agree on the sign. They span 0.49 eV, or 9% of r²SCAN+rVV10's value.", "lower_product_from_another_start": {"about": "So in r²SCAN+rVV10 the whole adsorbate is at best metastable. The barrier to this wasn't calculated and may be high, and other products may lie lower.", "binding": "It is split into Cl3Ta (bonded to the surface's Ta) and 2 × Cl (bonded to the surface's Ta). Within the adsorbate 2 Ta–Cl bonds opened.", "energy_from_the_same_zero_eV": {"r²SCAN+rVV10": -7.41, "rev-vdW-DF2": -6.64, "vdW-DF2": -5.09}}, "in_r²SCAN+rVV10": {"geometry": {"about": "A bond here is a distance within 0.4 Å of the sum of two covalent radii, or 0.3 Å with H.", "binding": "Its Ta is bonded to 3 Ta of the surface; 2 of its Cl are each bonded to 3 Ta of the surface; 2 of its Cl are each bonded to 1 Ta of the surface.", "bonds_to_the_surface": {"adsorbate Ta (which had bonds to 5 Cl) to surface Ta (which had 3 N among its neighbours)": {"ang": [2.74, 2.98, 3.02], "bond_index_ICOBI": [0.72, 0.46, 0.42]}, "adsorbate Cl (which had bonds to 1 Ta) to surface Ta (which had 3 N among its neighbours)": {"ang": [2.55, 2.55, 2.61, 2.61, 2.62, 2.62, 2.69, 2.71], "bond_index_ICOBI": [0.38, 0.38, 0.37, 0.33, 0.36, 0.32, 0.25, 0.23]}}, "height_of_its_lowest_Cl_over_the_outermost_Ta_ang": 1.99, "its_most_changed_bonds_free_and_adsorbed_ang": {"Ta–Cl": [[2.267, 2.787], [2.319, 2.721], [2.267, 2.374], [2.267, 2.332]]}, "largest_move_in_the_slab_but_for_H_ang": {"Ta": 0.08}, "shortest_distance_to_its_periodic_images_ang": 5.48}, "parts_of_the_energy_eV": {"straining_the_slab": 0.22, "straining_the_adsorbate": 3.35, "between_its_periodic_images_without_the_slab": -0.06, "joining_the_two_in_those_shapes": -8.78}, "rVV10's_term_within_the_whole_eV": -0.9, "bader_charges_e": {"net_on_the_adsorbate's_atoms": -1.78, "at_its_closest_bonds_before_and_after": {"adsorbate Ta (which had bonds to 5 Cl)": [2.56, 1.52], "adsorbate Cl (which had bonds to 1 Ta)": [-0.5, -0.72], "surface Ta (which had 3 N among its neighbours)": [0.79, 1.09]}}, "dipole_of_the_free_adsorbate_debye": 0.01, "work_function_clean_and_covered_eV": [5.23, 5.23], "d_band_centre_of_the_clean_site_from_the_fermi_level_eV": {"Ta": 1.42}, "vibrations": {"about": "Harmonic and unscaled. The slab is fixed but for atoms bonded to the adsorbate (unless 6.5 or more times as heavy as their partner), so some modes are partly the slab's. The zero-point change is with all of it fixed. The adsorbed list has only modes with over 12% of their kinetic energy on the adsorbate. Modes against the surface are rough, and those under 100 cm⁻¹ aren't listed.", "free_per_cm": [406, 405, 405, 365, 332, 188, 187, 167, 141, 141], "adsorbed_per_cm": [335, 333, 321, 268, 257, 219, 209, 201, 196, 182, 179, 175, 167, 164, 162, 160, 157, 155, 155, 151, 150, 143, 101], "change_of_zero_point_energy_on_adsorption_eV": 0.01}, "structure": {"about": "In Å, from the slab's nearest atom, with z along the outward normal.", "cell_ang": [[10.15, 0.0, 0.0], [-5.075, 8.79, 0.0], [0.0, 0.0, 30.0]], "adsorbate": ["Ta 1.39 -3.03 2.39", "Cl -0.81 -1.37 1.99", "Cl 2.69 -4.95 2.62", "Cl 0.59 -3.02 4.62", "Cl -0.81 -4.59 2.00", "Cl 2.65 -1.08 2.64"], "nearest_atoms_of_the_slab": ["Ta 0.00 0.00 0.00", "Ta 0.00 -5.94 0.00", "Ta 2.60 -1.53 0.07", "Ta -2.52 -1.48 0.02", "Ta 2.60 -4.42 0.05", "Ta -2.52 -4.46 0.02", "Ta 0.04 -2.97 0.01", "Ta 2.55 -7.34 -0.03", "Ta 2.55 1.39 -0.03", "Ta 5.12 -5.92 -0.03", "Ta 5.12 -0.02 -0.03", "N -1.67 -0.02 -1.47", "N -1.66 -5.92 -1.47", "N 0.89 -1.51 -1.44", "N 0.89 -4.43 -1.44"]}}, "as_the_other_functionals_relaxed_it": {"rev-vdW-DF2": {"lattice_longer_by_percent": 0.3, "bond_from_its_Ta_to_Ta_ang": 2.76}}, "orbital_levels_from_the_vacuum_eV": {"about": "An empty level within 1.2 eV of the vacuum is left out.", "r²SCAN+rVV10": {"free_adsorbate": {"highest_filled": -8.12, "lowest_empty": -4.33}}}, "notes_on_the_results": {"doubts": ["It counts as whole, but has 1 Ta–Cl bond stretched by over 18%, and so has gone part of the way to a reaction."]}, "runs_below": "They are those on the slab with its adsorbate, and any that ran out of memory. The references' had like inputs, and are left out with their warnings. The first steps were stopped after six on purpose, which the DFT code can call a failure.", "run_times": ["relaxations with a learned potential, and not DFT (90 atoms): 18 s on one shared H100.", "search for poses with the learned potential PET-MAD-S 1.6.0 and D3 (90 atoms): 645 s on 16 vCPUs (AMD EPYC).", "r²SCAN+rVV10 first steps from several poses in the DFT code, 4 runs (90 atoms): 317 to 1,594 s each on 8 vCPUs (AMD EPYC, Intel Xeon).", "r²SCAN+rVV10 relaxation, 3 runs (90 atoms): 219 to 605 s each on 8 vCPUs (AMD EPYC, Intel Xeon).", "r²SCAN+rVV10 forces at displaced structures, for vibrations, in the DFT code (90 atoms): 19,269 s on 8 vCPUs (Intel Xeon).", "run in the DFT code that needed more memory, 2 runs: 762 to 1,259 s each on 8 vCPUs (AMD EPYC, Intel Xeon).", "r²SCAN+rVV10 single point (90 atoms): 708 s on 16 vCPUs (Intel Xeon).", "r²SCAN+rVV10 single point (90 atoms): 786 s on 8 vCPUs (AMD EPYC).", "rev-vdW-DF2 relaxation, 2 runs (90 atoms): 142 to 476 s each on 8 vCPUs (AMD EPYC, Intel Xeon).", "rev-vdW-DF2 single point, 2 runs (90 atoms): 176 to 187 s each on 8 vCPUs (AMD EPYC, Intel Xeon).", "vdW-DF2 relaxation, 2 runs (90 atoms): 270 to 941 s each on 8 vCPUs (AMD EPYC, Intel Xeon).", "vdW-DF2 single point, 2 runs (90 atoms): 215 to 358 s each on 8 vCPUs (AMD EPYC, Intel Xeon)."]}